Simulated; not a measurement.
{"formula": "KGa3", "space_group": "I-4m2", "property": "piezoelectric response", "method": {"name": "r²SCAN, from the Berry phases and stresses of strained cells, the Born charges and the vibrations at Γ, at 0 K", "program": "dft", "known_error": "In our tests of r²SCAN on three crystals like wurtzite, d₃₃ was 2 to 20% from the measured one, and a soft crystal's coefficients, or those whose electrons' and atoms' parts largely cancel, can be much further off."}, "notes": ["The coefficients are the independent ones of one domain, in Voigt's notation, with x along a and y in the plane of a and b. e is for a held strain, and d for a free crystal. Both change sign in the inverted crystal."], "caution": "Some of these results are doubtful; see the notes after them.", "structure": {"cell": {"a": 6.232, "c": 14.716}, "sites": [["K", "2a", 0, 0, 0], ["K", "4f", 0, 0.5, 0.1264], ["Ga", "2b", 0, 0, 0.5], ["Ga", "8i", 0.2058, 0, 0.2219], ["Ga", "8i", 0.3061, 0, 0.3923]], "relaxed_in": "r²SCAN", "starting_structure": "a measured one from the Crystallography Open Database"}, "values": {"largest_longitudinal_e_C_per_m2": 0.09, "largest_longitudinal_d_pC_per_N": 1.7, "largest_shear_d_pC_per_N": 4.4, "size_of_hydrostatic_d_pC_per_N": 0.0, "largest_longitudinal_g_mV_m_per_N": 6.4, "largest_thickness_coupling_k2_percent": 0.0, "largest_shear_thickness_coupling_k2_percent": 0.2, "largest_clamped_film_e31f_C_per_m2": 0.12, "largest_harvesting_figure_GPa": 0.06, "e_C_per_m2": {"e15": 0.12, "e31": -0.01}, "d_pC_per_N": {"d15": 4.4, "d31": -0.1}, "elastic_constants_GPa": {"C11": 90.5, "C12": 7.8, "C13": 17.2, "C33": 91.0, "C44": 26.0, "C66": 10.9}}, "ground_state": {"method": "r²SCAN", "program": "dft", "energy_above_hull_meV_per_atom": 0, "magnetic_order": "none"}, "notes_on_the_results": {"notes": ["The longitudinal e is largest in size along (x, y, z) = (0.82, 0.00, 0.58), at +0.09 C/m². Of that, +0.05 comes from the electrons with the atoms held, and +0.04 from the atoms' shifts.", "A plate's most nearly longitudinal thickness vibration has a coupling k² of under 0.1%, however the plate is cut. A shear thickness vibration's k² is up to 0.2%, with the normal along a. Its motion is along (x, y, z) = (0.00, 0.00, 1.00), with an e of 0.12 C/m² in size and a stiffness at zero field of 26.0 GPa. The static permittivity along that normal is 32.9.", "In a film that its substrate holds in the plane, the transverse coefficient e₃₁,f, which is the charge on its faces for a stretch in the plane, is up to 0.12 C/m² in size, with the film's normal along (x, y, z) = (0.84, 0.00, 0.54). With that normal, e₃₁,f is −0.12 C/m² for a stretch along (x, y, z) = (−0.54, 0.00, 0.84), against −0.01 for one across that. Of the −0.12, +0.03 comes from the electrons with the atoms held, and −0.15 from the atoms' shifts, to which the vibration at 64 cm⁻¹ (56% K and 44% Ga, by kinetic energy) gives −0.13. The harvesting figure e₃₁,f²/ε is up to 0.06 GPa, with the normal along (x, y, z) = (0.83, 0.00, 0.56), where the film's relative permittivity is 30.0.", "In size, the largest longitudinal d is 1.7 pC/N, along (x, y, z) = (0.82, 0.00, 0.58). The largest voltage coefficient g of a plate with electrodes on its faces, which is d over the free crystal's permittivity, both along its normal, is 6.4 mV m/N, along (x, y, z) = (0.79, 0.00, 0.62). The largest shear coefficient of any cut is 4.4 pC/N in size, with the field along a, and the shear in a plane that contains the field. The crystal isn't polar, so an equal pressure on all sides gives no polarisation.", "A run warned that its k-mesh is coarse for the Berry phase, since the states at two neighbouring points overlap by only 0.79. So e and the figures that follow from it may be off, by an amount that we haven't tested.", "The remaining notes are on the crystal's structure and ground state.", "In r²SCAN, a gap as narrow as this crystal's is often half the real one, or less."]}, "run_times": {"this_property": ["r²SCAN DFPT Γ-point phonons, permittivity and Born charges with their ground state (12 atoms, 147 k-points, 1,176-point k-mesh for the density and further k-points of its own for the field's response): 2.6 min on 16 vCPUs (AMD EPYC).", "r²SCAN single point with Berry-phase polarisation (12 atoms, 8×8×8 k-mesh): 43 s on 4 vCPUs (AMD EPYC).", "r²SCAN single point with Berry-phase polarisation, 4 runs (12 atoms, 8×8×8 k-mesh): 21 to 34 s each on 16 vCPUs (AMD EPYC), summing to 1.7 min.", "Together these used 72 vCPU-minutes."]}}